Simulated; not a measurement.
{"formula": "Mg6SeS5", "space_group": "C2/m", "property": "lattice thermal conductivity", "of": {"temperature_K": 300}, "method": {"name": "the phonons' Boltzmann equation with three-phonon, four-phonon and isotope scattering, and wave-like tunnelling between branches, on forces from r²SCAN", "program": "The DFT code, phono3py 4.13 and FourPhonon 1.3, with our own scripts for the force constants", "known_error": "In our test of r²SCAN near 300 K on 44 crystals that are bonded in three dimensions, it lay typically 13% above single crystals' measured values and 50% above polycrystals', and one in ten was off by a factor of 2."}, "notes": ["Se and S are ordered here on sites with like surroundings, over which a real sample may mix them at random. The conductivity is the ordered model's. Scattering by disorder is left out, so the disordered alloy's may be several times lower, above all where it mixes unlike masses.", "The conductivity is a mean over directions, for the perfect lattice as it is at 0 K, whether or not that survives to this temperature.", "The force constants were fitted to the forces in 118 randomly displaced supercells, with Born charges found by perturbation theory with r²SCAN.", "The strongest bonds set the cubic forces' share, which says little of a loosely held atom.", "The carriers' medians are weighted by the heat that each mode carries, and that of the free path needn't be the product of the other two. These medians follow whichever modes still carry the heat, so more scattering can raise them.", "Branches are counted from the lowest at each wavevector.", "The phonons' mesh has 810 wavevectors, and a listed mode's share of the heat is that of all its equivalent wavevectors together. The modes nearest Γ also stand for the longer waves that the mesh misses, so their shares, and those of the lowest frequencies, depend on the mesh.", "Tunnelling between branches is in the conductivity, and is left out of the shares of the heat and of the medians.", "The grains' walls are taken to scatter every phonon. The values by axis within one grain have the bulk crystal's tunnelling.", "This cell is nearly made up of copies of a smaller one, whose branches it folds together, so tunnelling's share isn't settled. In our test, on structures that a learned potential relaxed and with its forces, practically pure MgO, Si and AlN in cells of 16 to 64 atoms got 11 to 25% less conductivity than in their own cells, and up to 22% of it counted as tunnelling, against under 1%.", "An element's sites are numbered in the order in which the structure lists them.", "Wavevectors q are in the reciprocal axes of the conventional cell.", "The remaining notes are on the crystal's structure and ground state.", "The gap in r²SCAN is typically 20 to 30% too narrow, by our tests."], "values": {"conductivity_W_per_m_K": 6.3, "conductivity_by_axis_W_per_m_K": {"a": 6.5, "b": 6.1, "c": 6.5}, "principal_conductivities_W_per_m_K": [6.1, 6.1, 6.7], "isotopically_pure_conductivity_W_per_m_K": 6.4, "conductivity_in_100_nm_grains_W_per_m_K": 3.9, "conductivity_by_axis_within_one_100_nm_grain_W_per_m_K": {"a": 4.0, "b": 3.7, "c": 4.1}, "frequency_below_which_heat_is_carried_in_100_nm_grains_cm-1": {"50%": 103, "90%": 253}, "percent_of_heat_by_the_lowest_three_branches_in_100_nm_grains": 59, "lattice_thermal_diffusivity_mm2_per_s": 3.0, "isochoric_heat_capacity_MJ_per_m3_K": 2.08, "heat_carriers": {"median_free_path_nm": 41, "median_speed_km_per_s": 3.9, "median_lifetime_ps": 9.5, "percent_of_heat_capacity_that_carries_half_the_heat": 0.52}, "frequency_below_which_heat_is_carried_cm-1": {"50%": 68, "90%": 211}, "percent_of_heat_by_frequency_cm-1": {"0 to 50": 36, "50 to 100": 32, "100 to 150": 11, "150 to 200": 10, "200 to 250": 5, "250 to 300": 3, "over 300": 3}, "percent_of_heat_by_branch": {"1": 17, "2": 39, "3": 20, "4": 1, "5": 1, "6": 2, "7 to 36": 21}, "modes_that_carry_the_most_heat": [{"branch": 2, "at": "q = (0, 1/5, 0)", "equivalent_wavevectors": 2, "frequency_cm-1": 26, "speed_km_per_s": 4.4, "lifetime_ps": 210, "percent_of_heat": 6.0}, {"branch": 2, "at": "q = (1/9, 0, −1/9)", "equivalent_wavevectors": 2, "frequency_cm-1": 30, "speed_km_per_s": 4.2, "lifetime_ps": 160, "percent_of_heat": 4.3}, {"branch": 1, "at": "q = (1/9, 0, −1/9)", "equivalent_wavevectors": 2, "frequency_cm-1": 30, "speed_km_per_s": 4.2, "lifetime_ps": 160, "percent_of_heat": 4.0}, {"branch": 2, "at": "q = (1/9, 1/5, 0)", "equivalent_wavevectors": 4, "frequency_cm-1": 37, "speed_km_per_s": 4.2, "lifetime_ps": 78, "percent_of_heat": 3.5}, {"branch": 3, "at": "q = (0, 0, 1/9)", "equivalent_wavevectors": 2, "frequency_cm-1": 44, "speed_km_per_s": 7.1, "lifetime_ps": 46, "percent_of_heat": 3.4}, {"branch": 3, "at": "q = (1/9, 0, 0)", "equivalent_wavevectors": 2, "frequency_cm-1": 44, "speed_km_per_s": 7.1, "lifetime_ps": 42, "percent_of_heat": 3.1}, {"branch": 2, "at": "q = (0, 1/5, 1/9)", "equivalent_wavevectors": 4, "frequency_cm-1": 37, "speed_km_per_s": 4.2, "lifetime_ps": 48, "percent_of_heat": 2.1}, {"branch": 2, "at": "q = (1/9, 1/5, 1/9)", "equivalent_wavevectors": 4, "frequency_cm-1": 50, "speed_km_per_s": 3.9, "lifetime_ps": 59, "percent_of_heat": 1.9}], "heat_capacity_weighted_anharmonic_linewidth_percent_of_frequency": 1.7, "cubic_forces_at_classical_thermal_displacements_percent_of_harmonic": 19, "four_phonon_percent_of_heat_carrying_phonons_scattering": 10, "tunnelling_percent_of_conductivity": null}, "structure": {"cell": {"a": 6.43, "b": 11.138, "c": 6.428, "beta": 109.47}, "sites": [["Mg", "4i", 0.2568, 0, 0.7463], ["Mg", "8j", 0.245, 0.3293, 0.7475], ["Se", "2a", 0, 0, 0], ["S", "2d", 0, 0.5, 0.5], ["S", "4g", 0, 0.3336, 0], ["S", "4h", 0, 0.1667, 0.5]], "relaxed_in": "r²SCAN", "starting_structure": "a calculated one from the Alexandria database"}, "ground_state": {"method": "r²SCAN", "program": "dft", "energy_above_hull_meV_per_atom": 9, "magnetic_order": "none"}, "notes_on_the_results": {"notes": ["The direction of the lowest principal value lies 32° from the normal to b and c.", "The conductivity would be 14% higher without four-phonon scattering, and 1% higher in the relaxation-time approximation.", "Our own correction for the longest sound waves, which phono3py's mesh samples poorly, gives 14% of the conductivity.", "Tunnelling isn't calculated again for the mean values without four-phonon scattering, with one isotope of each element and in grains, but is held at 0.55 W/(m K).", "By the fitted force constants, the lowest optical mode at Γ is 135 cm⁻¹, with 58% of its kinetic energy on Se, 29% on Mg (18% on Mg1 and 11% on Mg2) and 13% on S; and the lowest mode of the waves that double the cell, at q = (0, 0, 1/2), is 97 cm⁻¹, moving the atoms mostly along b, with 51% of its kinetic energy on Se, 25% on Mg (18% on Mg2) and 24% on S (24% on S2).", "A separate calculation of its harmonic spectrum, by frozen waves, found no imaginary mode at its own wavevectors."]}, "run_times": {"this_property": ["Drawing of randomly displaced supercells: 2 s on 4 vCPUs (AMD EPYC).", "r²SCAN single point, 116 runs: from 6 s (36 atoms, 12 k-points) to 24 s (60 atoms, 12 k-points) on 16 vCPUs, summing to 24 min.", "r²SCAN single point, 6 runs (36 atoms, 9 k-points): 23 to 33 s each on 4 vCPUs (AMD EPYC), summing to 3.0 min.", "r²SCAN DFPT permittivity and Born charges with their ground state (12 atoms, 36 k-points, further k-points of its own for the field's response): 26 s on 16 vCPUs (AMD EPYC).", "phono3py and FourPhonon, phonon Boltzmann transport with three-phonon scattering and randomly sampled four-phonon processes, after a fit of force constants to given forces (12 atoms, 810 three-phonon q-points): 5.7 min on 16 vCPUs (AMD EPYC).", "Together these used 8.3 vCPU-hours."]}}